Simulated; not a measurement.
{"formula": "Sr2Rh4SnBi3", "space_group": "P-4m2", "property": "magnetic ground state among collinear orders", "method": {"name": "r²SCAN", "program": "dft", "known_error": "On metals with no moment on V to Ni or in an f shell in our tests, it told rightly whether a magnet has a net moment or is an antiferromagnet in 4 of 7, gave moments to 7 of 18 that have no magnetic order, and made weak magnets' moments several times too large. Its competing phases and elements may have used any of our builds. Put on one zero, their energies agreed within 0.13 meV per atom in nine of ten, but about one magnetic run in fifty ended in another state."}, "notes": ["The moments are spins alone, and a site's is that within a sphere whose radius is about 0.4 of its atom's shortest bond.", "A label such as Rh1 counts that element's sites, in the structure's order.", "The values with spin–orbit coupling rest on a further run, with no atom moved and the spins started along c. All the others leave it out.", "The polarisation is averaged over about 0.1 eV.", "The magnetic orders were compared without spin–orbit coupling, which is strong on Rh, and can change which is lowest."], "caution": "Some of these results are doubtful; see the notes after them.", "structure": {"cell": {"a": 4.638, "c": 10.94}, "sites": [["Sr", "2g", 0, 0.5, 0.2487], ["Rh", "1a", 0, 0, 0], ["Rh", "1b", 0.5, 0.5, 0], ["Rh", "2g", 0, 0.5, 0.6247], ["Sn", "1c", 0.5, 0.5, 0.5], ["Bi", "1d", 0, 0, 0.5], ["Bi", "2g", 0, 0.5, 0.8708]], "relaxed_in": "r²SCAN", "starting_structure": "a calculated one from the Alexandria database"}, "values": {"magnetic_order": "ferromagnetic", "kind_of_order_is_decided_in_this_method": false, "net_moment_μB_per_formula_unit": 0.62, "magnetisation_T": 0.031, "site_moments_μB": {"Rh1": 0.3, "Rh2": 0.3}, "spin_polarisation_at_fermi_level_percent": 8, "with_spin_orbit": {"sizes_of_spin_moments_μB": {"Rh": {"from": 0.0, "to": 0.3}}, "net_spin_moment_μB_per_formula_unit": 0.64}, "without_it_on_the_same_k_points": {"sizes_of_spin_moments_μB": {"Rh": {"from": 0.0, "to": 0.31}}, "net_spin_moment_μB_per_formula_unit": 0.68}, "list_of_orders": [{"order": "spins opposed in none of the Rh1–Rh1 pairs at 4.64 Å and all at 10.94 Å", "energy_meV_per_magnetic_atom": -2.2}, {"order": "parallel spins", "energy_meV_per_magnetic_atom": 0}, {"order": "spins opposed in all of the Rh1–Rh1 pairs at 4.64 Å and all at 10.94 Å (0.2 μB on only half of the Rh)", "energy_meV_per_magnetic_atom": 7.5}, {"order": "spins opposed in all of the Rh1–Rh1 pairs at 4.64 Å and none at 10.94 Å (0.2 μB on only half of the Rh)", "energy_meV_per_magnetic_atom": 7.9}]}, "ground_state": {"method": "r²SCAN", "program": "dft", "energy_above_hull_meV_per_atom": 43}, "notes_on_the_results": {"notes": ["By their coarse meshes of k-points, the list's energies can be several meV off.", "The magnetic order is undecided, since the lowest states are too close to rank with confidence. One of them has opposed spins and no net moment, and the values are for another. DFT often gives a metal weak moments that the real one lacks, so this one's may not be real.", "This is the lowest state found from 11 collinear starts. The list's distances and energies, per magnetic atom, are from rougher runs with fewer k-points, on the structure relaxed from parallel spins. With the full k-points, and relaxed only where that promised a gain, the best other state lies 0.7 meV per magnetic atom higher. The list leaves out the state without moments, which lies at +8.5. The atoms that count as magnetic here are half of the Rh."]}}